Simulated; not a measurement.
{"formula": "LaCuOS", "space_group": "P4/nmm", "property": "vacancy", "of": {"defect": "Cu vacancy", "charge": 0}, "method": {"name": "r²SCAN supercell, relaxed in a fixed cell", "program": "dft", "known_error": "In 25 pure metals the vacancy's energy was 0.3 eV from the measured one on average and up to 1.1 eV off, and five vacancies other than O's in compounds with a gap were 0.2 to 1.1 eV too low; no alloy or metallic compound was checked, and of magnetic compounds only two oxides, whose O vacancies were 0.3 and 0.9 eV too high."}, "notes": ["It is in a supercell of 64 atoms that repeats every 11.3 Å.", "In the compound the chemical potential of Cu is at most its element's, and wherever it is lower, the vacancy costs less by as much.", "This functional tends to spread holes that may really be localised, with a distortion and a deep level, and no starting structure was made to localise a single one.", "Only the neutral defect was calculated, though in a crystal with a gap a charged one may cost less.", "The remaining notes are on the crystal's structure and ground state.", "r²SCAN puts Cu's and Ag's filled d levels too high, so such a compound's gap is typically 0.6 to 1.1 eV too narrow, and can close."], "caution": "Some of these results are doubtful; see the notes after them.", "values": {"formation_energy_with_its_atom_put_in_its_element_eV": 0.19, "the_same_with_no_atom_moved_eV": 0.33, "element_as": "fcc Cu (space group Fm-3m)", "change_of_net_moment_muB": null}, "structure": {"origin_choice": 2, "cell": {"a": 3.98, "c": 8.536}, "sites": [["La", "2c", 0.25, 0.25, 0.3515], ["Cu", "2a", 0.75, 0.25, 0], ["O", "2b", 0.75, 0.25, 0.5], ["S", "2c", 0.25, 0.25, 0.8419]], "relaxed_in": "r²SCAN", "starting_structure": "a measured one from the Crystallography Open Database"}, "ground_state": {"method": "r²SCAN", "program": "dft", "energy_above_hull_meV_per_atom": 0, "magnetic_order": "none"}, "notes_on_the_results": {"notes": ["Relaxing moves the nearest atoms: 4 S by 0.06 Å outwards; 4 Cu by 0.09 Å inwards.", "It has no moment in this cell, where both spins share an odd number of electrons equally, though a lone vacancy would have at least one unpaired. The crystal's gap in r²SCAN is 1.93 eV, and the vacancy leaves 1.0 holes in the valence band or near it. Electrons or holes crowd the band of so small a cell, and an estimate of that, 0.04 eV, has been taken off the energy.", "A learned potential (PET-OMat) gave DFT its first guess, and found no other low minimum by pushing the atoms around this vacancy."]}, "run_times": {"this_property": ["The learned potential PET-OMat, relaxations of a supercell with a vacancy (63 atoms, 1 defect position): 44 s on 16 vCPUs (AMD EPYC).", "r²SCAN relaxation in a fixed cell, 2 runs (2×2×2 k-mesh): 18 s (64 atoms, 4 steps) and 20 s (63 atoms, 5 steps) on 16 vCPUs (AMD EPYC).", "r²SCAN single point, 3 runs (63 atoms): from 22 s (16 k-points) to 28 s (2×2×2 k-mesh, spin-polarised) on 16 vCPUs (AMD EPYC), summing to 76 s.", "r²SCAN single point, 3 runs: from 6 s (8 atoms, 64 k-points) to 36 s (63 atoms, 2×2×2 k-mesh) on 4 vCPUs (AMD EPYC), summing to 51 s.", "Together these used 46 vCPU-minutes.", "Its runs, timed or not, include those on the perfect crystal, but not any shared ones behind its element's energy."]}}